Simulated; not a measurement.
{"formula": "Ca2Te2O7", "space_group": "Cm", "property": "refractive index and optical absorption", "method": {"name": "r²SCAN by independent particles, moved to HSE06's gap, without excitons, local fields, phonons or spin–orbit coupling", "program": "dft", "known_error": "In our tests on 54 crystals with direct gaps over 1.2 eV, it missed the refractive index measured below the gap by 3% on average, while Abbe numbers were about a quarter too high, and absorption near the edge was often only half the measured."}, "notes": ["If p, d or f levels of Te form a band edge, spin–orbit coupling mixes them, which can shrink the spread between polarisations.", "Coordinates of k are in the reciprocal axes of the conventional cell.", "The remaining notes are on the crystal's structure and ground state.", "The gap in r²SCAN is typically 20 to 30% too narrow, by our tests."], "caution": "The crystal's structure or ground state is in some doubt; see the notes after the results.", "values": {"refractive_index_at_long_wavelengths": 1.91, "electronic_permittivity": 3.66, "refractive_index_at_589_nm": 1.96, "refractive_index_at_589_nm_by_polarisation": {"at 22° from c": 1.9, "along b": 1.92, "at 22° from a": 2.05}, "birefringence_at_long_wavelengths": 0.133, "birefringence_at_589_nm": 0.154, "abbe_number": 28, "onset_of_direct_absorption_at_1_per_μm_eV": 4.61, "onset_above_band_gap_eV": 0.24, "onset_of_direct_absorption_at_10_per_μm_eV": 4.68, "direct_absorption_at_589_nm_per_μm": 0, "efficiency_of_an_ideal_solar_cell_0.5_μm_thick_by_direct_absorption_percent": 0.0}, "structure": {"cell": {"a": 7.392, "b": 8.437, "c": 5.11, "beta": 90.26}, "sites": [["Ca", "4b", 0, 0.2255, 0], ["Te", "2a", 0.2151, 0, 0.5255], ["Te", "2a", 0.7038, 0, 0.4677], ["O", "2a", 0.0991, 0, 0.2062], ["O", "2a", 0.4375, 0, 0.3232], ["O", "2a", 0.9701, 0, 0.6762], ["O", "4b", 0.2436, 0.3367, 0.2315], ["O", "4b", 0.2705, 0.1761, 0.7262]], "relaxed_in": "r²SCAN", "starting_structure": "a calculated one from the Alexandria database"}, "ground_state": {"method": "r²SCAN", "program": "dft", "energy_above_hull_meV_per_atom": 64, "magnetic_order": "none"}, "notes_on_the_results": {"notes": ["Every transition is moved up by 0.95 eV, which makes the least direct gap 4.61 eV, as in HSE06. The band gap in HSE06 is 4.37 eV, and without phonons nothing is absorbed between the two.", "The transition across r²SCAN's least direct gap, at the zone-boundary point k = (0.5, 0.5, 0), is allowed: its Kane energy 2|p|²/m is 1.09 eV, as a mean over polarisations.", "Some polarisation reaches 1 per μm at 4.61 eV, and at 4.71 eV all of them do, a spread of 0.10 eV. The first polarisation lies along a and the last at 3° from c, 87° apart.", "Up to 12 eV, the mean ε₂, smoothed, has 5 peaks, of which the lowest in energy and the most prominent are 3.1 at 4.9 eV, 3.8 at 6.3 eV, 3.1 at 7.6 eV and 5.9 at 10.1 eV.", "The onsets share the error of HSE06's gap. In our tests on crystals other than halides to which it gave 4 to 6 eV, HSE06 missed 14 measured band gaps by 0.4 eV on average, nearly always too narrow, and 28 edges of absorption by as much, either way.", "The remaining notes are on the crystal's structure and ground state.", "The crystal's relaxation moved far from the starting structure."]}, "run_times": {"this_property": ["HSE06 single point with band energies (11 atoms, 36 k-points, bands at 5 k-points): 28 s on 16 vCPUs (AMD EPYC).", "r²SCAN single point with independent-particle optics, 2 runs (11 atoms, 96 k-points): 27 s (1 k-point for the optics, 30 empty bands) and 5.0 min (45 empty bands) on 4 vCPUs (AMD EPYC).", "Together these used 29 vCPU-minutes."]}}